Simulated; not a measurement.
{"formula": "CoInNbS3", "space_group": "P2_1/m", "property": "plasma frequency and Fermi velocity", "method": {"name": "r²SCAN", "program": "The DFT code and BoltzTraP2 26.3.1", "known_error": "In our tests on 28 metals, its plasma frequencies missed the measured ones by 13% in the median and were mostly too high, most of all in the magnets Fe and FeSn, at 1.7 and 2.6 times the measured."}, "notes": ["BoltzTraP2 interpolated the bands from 322 irreducible k-points. The sums over the Fermi surface are at 300 K, without spin–orbit coupling. The plasma frequency is Drude's, unscreened. All electrons are taken to have one mean free path λ, which isn't calculated. Correlations that make electrons heavier are left out.", "These are the figures of the magnetic order that is given, and can change much with that order.", "The remaining notes are on the crystal's structure and ground state.", "r²SCAN can give a metal moments that are too large, or that the real one lacks, and can choose the wrong order.", "r²SCAN puts the magnetic metals Cr, Fe and Co too low in energy beside many of their compounds, so this crystal's energy above the hull may be too high."], "caution": "Some of these results are doubtful; see the notes after them.", "structure": {"cell": {"a": 7.883, "b": 3.474, "c": 9.966, "beta": 116.13}, "sites": [["Co", "2e", 0.0782, 0.25, 0.1078], ["In", "2e", 0.322, 0.25, 0.7902], ["Nb", "2e", 0.7139, 0.25, 0.6762], ["S", "2e", 0.07, 0.25, 0.3295], ["S", "2e", 0.5532, 0.25, 0.3839], ["S", "2e", 0.7664, 0.25, 0.9328]], "relaxed_in": "r²SCAN", "starting_structure": "a calculated one from the Alexandria database"}, "values": {"plasma_frequency_eV": 0.4, "rms_fermi_velocity_1e5_m_per_s": 1.18, "resistivity_times_mean_free_path_1e-16_ohm_m2": 404, "lowest_plasma_frequency_eV": 0.27, "highest_plasma_frequency_eV": 0.5, "resistivity_times_mean_free_path_along_best_axis_1e-16_ohm_m2": 266, "resistivity_times_mean_free_path_along_worst_axis_1e-16_ohm_m2": 707}, "ground_state": {"method": "r²SCAN", "program": "dft", "energy_above_hull_meV_per_atom": 114, "magnetic_order": "antiferromagnetic", "kind_of_order_is_decided_in_this_method": false}, "notes_on_the_results": {"notes": ["The plasma frequency is 0.50 eV along b, 0.38 along a and 0.27 normal to the ab plane, with a root mean square of 0.40. On their own k-mesh, these sums have 0.087 states per eV and atom at the Fermi level.", "The resistivity times λ is 266 × 10⁻¹⁶ Ω m² along b, 442 at 7° from a and 707 at 7° from the normal to the ab plane, with a harmonic mean of 404.", "In this method it has few carriers, whose number rests on a slight overlap of the bands, so these figures are only rough.", "The remaining notes are on the crystal's structure and ground state.", "The crystal's relaxation moved far from the starting structure.", "The magnetic order is undecided, since the lowest states are too close to rank with confidence.", "The ground state's bands, in r²SCAN, touch or overlap only slightly, and that functional can close a real gap."]}, "run_times": {"this_property": ["r²SCAN single point with band energies, 5 runs (24 atoms, 192 k-points, spin-polarised): from 65 s (bands at 50 k-points) to 2.4 min (bands at 320 k-points) on 16 vCPUs (AMD EPYC), summing to 9.3 min.", "BoltzTraP2, band interpolation and Boltzmann transport, 3 runs (24 atoms, 14 bands): from 3 s (50 irreducible k-points) to 3 s (322 irreducible k-points) on 4 vCPUs (AMD EPYC), summing to 9 s.", "Together these used 2.5 vCPU-hours."]}}